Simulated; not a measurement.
{"material": "Sc₃CoC₄ on O-terminated diamond(001)", "family": "contacts to diamond", "design": {"semiconductor": "diamond", "face": "(001)", "contact": "Sc3CoC4", "termination": "O"}, "name": "Sc₃CoC₄ on O-terminated diamond(001)", "semiconductor": "diamond", "semiconductor_face": "(001)", "contact": "Sc3CoC4", "contact_structure": "relaxed from COD 4109719", "contact_space_group": "Immm", "spin": "none, so any magnetic order is left out", "terminating_element": "O", "segregated_element": null, "method": "Periodic cells of alternating semiconductor and contact, each with two interfaces and its own orientation of the contact, which takes the strain. The learned potential PET-MAD chose each cell's endings and arrangement. Our DFT code then relaxed all but the semiconductor's middle in r²SCAN (PAW, 480 eV). A barrier joins r²SCAN's Fermi level to the bulk's HSE06 band edges through the electrostatic potential in that middle, with spin–orbit coupling in the valence edge. It and the interface energy are means of the cell's two interfaces. The interface energy is against the bulk semiconductor and the strained contact, whose strain energy is the learned potential's, at the chemical potentials given, which are in the middle of any range that is left free, and against the pure element for any added atoms. That with no reservoir has each cell at the potentials that favour it least, of those that the two crystals allow. A relaxation has settled once its forces are under 0.12 eV/Å and the next step promises under 0.03 eV, or once they are under 0.35 eV/Å and two steps have gained under 0.03 eV.", "check_against_measurements": {"summary": "This method failed its comparison with measurements on such contacts. Against published hole barriers of 38 contacts on bare or terminated diamond, it was 0.62 eV off (root mean square), and 0.31 eV too high on average. The difference between two contacts or terminations was 0.66 eV off, which ties with the 0.67 eV of predicting none. Compounds and interface energies are unchecked. That comparison came before terminated faces were made to keep their order, and a rerun of most of those cases was no better. The calculated gap is 5.30 eV, against a measured 5.47 (as quoted by Baumann and Nemanich, Journal of Applied Physics 83, 2072, 1998). So these values are this method's, and aren't known to be a real contact's.", "properties": {}}, "notes": ["with one cell, the barrier is that of the arrangement found, and another search could give a different one", "the interface energy includes the added atoms' binding, against their own gas or crystal, so it can be negative", "every interface is clean and at 0 K; the search lets the outer 3 to 4 Å of each crystal mix, which for a reactive metal can take up most or all of the contact, as that may be only 11 Å thick", "the search is short and can miss the lowest arrangement, and the barriers have no image lowering or band bending", "the k-mesh is shifted to leave out the zone's centre, so states at a band's very edge aren't sampled; a negative barrier means that the Fermi level lies in the band, and its size is rough", "VASP supplied the band edges' small steps from the k-mesh to the true extrema, and the spin–orbit shift", "each face has one terminating atom for each of its outer atoms, and the search favoured arrangements that keep that layer on it under the contact"], "electron_barrier_eV": 3.83, "hole_barrier_eV": 1.46, "hse06_band_gap_eV": 5.3, "interface_energy_J_per_m2": -4.29, "interface_energy_with_no_reservoir_J_per_m2": -3.11, "values_are": "means over the cells", "cells_without_a_result": 0, "barrier_standard_error_eV": 0.52, "barrier_standard_error_is": "from the 0.52 eV by which such a contact's cells usually scatter", "chemical_potentials_against_the_elements_eV": {"C": 0.0, "Sc": -0.81, "Co": -2.44}, "cells": [{"contact_face": "(001)", "contact_strains_percent": [2.5, -2.6], "area_angstrom2": 44.4, "formula": "C184Co6O14Sc26", "electron_barrier_eV": 3.83, "hole_barrier_eV": 1.46, "interface_energy_J_per_m2": -4.29, "rough_electron_barriers_at_the_semiconductors_upper_and_lower_faces_from_the_field_in_its_middle_eV": [3.63, 4.03], "k_mesh": [6, 4, 1], "largest_force_eV_per_angstrom": 0.197, "relaxation_settled": true, "thickest_mixed_layer_angstrom": 0.0, "contact_atoms": 62, "contact_atoms_over_3.6_angstrom_from_the_semiconductors": 54, "structure_from_the_learned_potential": {"lattice_angstrom": [[2.518, 5.035, 0.0], [-7.553, 2.518, 0.0], [-0.884, -0.08, 38.691]], "species": ["Sc", "Sc", "Sc", "C", "C", "C", "C", "C", "C", "Sc", "Sc", "Sc", "O", "O", "O", "O", "O", "O", "O", "C", "C", "C", "C", "C", "C", "C", "C", "C", "C", "C", "C", "C", "C", "C", "C", "C", "C", "C", "C", "C", "C", "C", "C", "C", "C", "C", "C", "C", "C", "C", "C", "C", "C", "C", "C", "C", "C", "C", "C", "C", "C", "C", "C", "C", "C", "C", "C", "C", "C", "C", "C", "C", "C", "C", "C", "C", "C", "C", "C", "C", "C", "C", "C", "C", "C", "C", "C", "C", "C", "C", "C", "C", "C", "C", "C", "C", "C", "C", "C", "C", "C", "C", "C", "C", "C", "C", "C", "C", "C", "C", "C", "C", "C", "C", "C", "C", "C", "C", "C", "C", "C", "C", "C", "C", "C", "C", "C", "C", "C", "C", "C", "C", "C", "C", "C", "C", "C", "C", "C", "C", "C", "C", "C", "C", "C", "C", "C", "C", "C", "C", "C", "C", "C", "C", "C", "C", "C", "C", "C", "C", "C", "C", "C", "C", "C", "C", "C", "C", "C", "C", "C", "C", "C", "O", "O", "O", "O", "O", "O", "O", "Sc", "Sc", "Sc", "Sc", "Sc", "C", "C", "C", "C", "C", "C", "Co", "Co", "Co", "Sc", "Sc", "Sc", "C", "C", "C", "C", "C", "C", "Sc", "Sc", "Sc", "Sc", "Sc", "Sc", "C", "C", "C", "C", "C", "C", "Co", "Co", "Co", "Sc", "Sc", "Sc", "C", "C", "C", "C", "C", "C", "Sc", "Sc", "Sc"], "cartesian_positions_angstrom": [[-4.06, 4.214, -14.629], [-0.535, 5.328, -14.564], [0.302, 0.984, -14.583], [-1.462, 2.06, -14.076], [-2.832, 5.974, -13.988], [1.668, 4.188, -14.01], [-2.489, 2.88, -13.952], [-6.015, 5.4, -13.911], [-5.307, 2.28, -13.824], [-4.395, 6.228, -12.264], [-1.127, 2.788, -11.923], [-4.115, 2.682, -11.694], [0.058, 4.117, -11.172], [-2.656, 3.922, -11.061], [-2.544, 1.492, -10.994], [-2.71, 6.302, -10.993], [0.171, 1.816, -10.913], [-5.036, 5.102, -10.5], [-4.992, 7.302, -10.495], [0.06, 1.105, -9.849], [0.008, 4.311, -9.834], [-5.0, 3.812, -9.814], [-2.513, 0.918, -9.732], [-2.553, 4.251, -9.722], [-2.571, 5.875, -9.691], [-5.045, 6.238, -9.635], [-1.259, 3.891, -8.961], [-6.258, 3.729, -8.931], [-1.233, 1.21, -8.937], [-1.267, 6.243, -8.903], [-3.79, 3.833, -8.894], [1.232, 3.819, -8.878], [-3.777, 6.228, -8.808], [-1.258, 2.534, -8.107], [-3.759, 2.517, -8.056], [1.217, 2.516, -8.037], [-6.265, 2.497, -8.002], [1.289, 5.045, -7.964], [-1.259, 5.047, -7.954], [-3.812, 5.018, -7.921], [-2.505, 2.526, -7.162], [-0.015, 2.524, -7.157], [-5.021, 2.512, -7.129], [-7.537, 2.524, -7.097], [-5.064, 5.025, -7.089], [0.005, 5.034, -7.096], [-2.522, 5.031, -7.077], [-2.504, 1.268, -6.244], [0.001, 3.77, -6.228], [-0.007, 1.275, -6.235], [-5.042, 3.763, -6.221], [-2.517, 3.772, -6.228], [-2.506, 6.296, -6.218], [-5.038, 6.295, -6.216], [-1.258, 1.262, -5.342], [-3.772, 6.294, -5.334], [-3.777, 3.768, -5.334], [-3.765, 1.265, -5.341], [-6.299, 3.778, -5.341], [-1.259, 3.768, -5.341], [1.258, 3.78, -5.337], [-3.774, 5.033, -4.449], [1.254, 5.038, -4.449], [-6.297, 2.519, -4.45], [-3.777, 2.513, -4.446], [-1.254, 5.034, -4.454], [-1.257, 2.515, -4.45], [-6.294, 5.039, -4.452], [0.0, 0.0, -3.561], [0.0, 2.518, -3.561], [-5.036, 2.518, -3.561], [-5.036, 5.036, -3.561], [0.0, 5.036, -3.561], [-2.518, 2.518, -3.561], [-2.518, 5.036, -3.561], [0.0, 1.259, -2.67], [0.0, 3.777, -2.67], [-5.036, 3.777, -2.67], [-5.036, 6.294, -2.67], [-2.518, 1.259, -2.67], [-2.518, 3.777, -2.67], [-2.518, 6.294, -2.67], [-3.777, 6.294, -1.78], [-6.294, 3.777, -1.78], [-3.777, 1.259, -1.78], [-3.777, 3.777, -1.78], [1.259, 3.777, -1.78], [-1.259, 1.259, -1.78], [-1.259, 3.777, -1.78], [-6.294, 2.518, -0.89], [1.259, 2.518, -0.89], [-3.777, 2.518, -0.89], [-3.777, 5.036, -0.89], [1.259, 5.036, -0.89], [-1.259, 2.518, -0.89], [-1.259, 5.036, -0.89], [-2.518, 5.036, 0.0], [-5.036, 2.518, 0.0], [0.0, 5.036, 0.0], [-2.518, 2.518, 0.0], [-5.036, 5.036, 0.0], [0.0, 0.0, 0.0], [0.0, 2.518, 0.0], [-2.518, 6.294, 0.89], [-5.036, 3.777, 0.89], [-2.518, 1.259, 0.89], [-2.518, 3.777, 0.89], [-5.036, 6.294, 0.89], [0.0, 1.259, 0.89], [0.0, 3.777, 0.89], [-1.259, 3.777, 1.78], [-3.777, 1.259, 1.78], [1.259, 3.777, 1.78], [-1.259, 1.259, 1.78], [-3.777, 3.777, 1.78], [-3.777, 6.294, 1.78], [-6.294, 3.777, 1.78], [-1.259, 5.036, 2.67], [-3.777, 2.518, 2.67], [1.259, 5.036, 2.67], [-1.259, 2.518, 2.67], [-3.777, 5.036, 2.67], [-6.294, 2.518, 2.67], [1.259, 2.518, 2.67], [0.0, 2.518, 3.561], [0.0, 5.036, 3.561], [-5.036, 5.036, 3.561], [0.0, 0.0, 3.561], [-2.518, 2.518, 3.561], [-2.518, 5.036, 3.561], [-5.036, 2.518, 3.561], [-5.041, 3.774, 4.447], [-2.52, 6.299, 4.45], [-5.034, 6.295, 4.445], [-2.513, 1.266, 4.451], [-2.517, 3.771, 4.45], [-0.002, 1.26, 4.446], [0.007, 3.773, 4.451], [-3.781, 6.286, 5.333], [-1.252, 3.771, 5.34], [-1.253, 1.268, 5.343], [-1.255, 6.301, 5.337], [-3.781, 3.761, 5.334], [-6.302, 3.775, 5.34], [1.265, 3.777, 5.344], [-1.256, 5.04, 6.195], [-3.781, 5.014, 6.196], [1.275, 5.053, 6.219], [-6.289, 2.52, 6.231], [1.242, 2.509, 6.234], [-1.263, 2.513, 6.261], [-3.773, 2.516, 6.26], [-2.533, 5.021, 7.049], [0.019, 5.055, 7.076], [-5.047, 5.003, 7.084], [-7.524, 2.519, 7.121], [-5.036, 2.51, 7.146], [-0.031, 2.526, 7.168], [-2.505, 2.511, 7.182], [-5.029, 6.266, 7.929], [-2.545, 6.235, 7.955], [-0.028, 3.847, 7.984], [-2.524, 3.826, 8.016], [-2.525, 1.215, 8.061], [-5.024, 3.765, 8.064], [0.014, 1.245, 8.088], [1.257, 3.789, 8.755], [-3.803, 6.221, 8.78], [-1.319, 5.889, 8.808], [-3.762, 3.776, 8.878], [-1.27, 4.281, 8.872], [-1.241, 1.081, 8.984], [-6.267, 3.963, 9.019], [1.224, 2.739, 9.601], [-3.812, 5.011, 9.615], [1.316, 4.837, 9.633], [-1.231, 1.802, 10.11], [-1.476, 6.335, 10.148], [-1.283, 4.053, 10.232], [-6.188, 3.384, 10.276], [-2.814, 2.831, 10.721], [-3.43, 6.599, 10.824], [-0.636, 0.95, 11.988], [-1.259, 5.049, 12.036], [-5.129, 4.308, 12.073], [-2.589, 1.884, 12.867], [-2.94, 3.342, 12.887], [-6.28, 2.422, 12.919], [0.527, 4.12, 12.946], [-3.474, 5.973, 12.934], [0.68, 2.721, 12.97], [-6.579, 3.824, 14.387], [-3.196, 4.663, 14.369], [0.226, 5.529, 14.365], [-5.26, 6.352, 14.386], [-4.442, 2.144, 14.296], [-1.126, 3.008, 14.371], [0.711, 2.702, 15.844], [-3.455, 6.065, 15.849], [-2.642, 1.863, 15.843], [-6.236, 2.442, 15.856], [-2.918, 3.272, 15.845], [0.462, 4.121, 15.842], [-0.672, 0.895, 16.626], [-4.868, 4.242, 16.61], [-1.506, 5.096, 16.611], [-3.607, 6.764, 18.091], [-2.771, 2.575, 18.09], [0.586, 3.413, 18.085], [-0.545, 0.183, 18.86], [-4.724, 3.543, 18.861], [-1.37, 4.38, 18.864], [-4.993, 4.961, 18.858], [-1.641, 5.804, 18.864], [-0.812, 1.606, 18.862], [-5.288, 6.347, 20.321], [-4.444, 2.166, 20.338], [-1.082, 2.99, 20.337], [-6.55, 3.819, 20.31], [-3.168, 4.682, 20.326], [0.154, 5.51, 20.333], [-0.534, 0.189, 21.801], [-4.762, 3.537, 21.782], [-1.39, 4.401, 21.892], [-5.006, 4.944, 21.79], [-1.612, 5.831, 21.873], [-0.78, 1.596, 21.802], [0.581, 3.421, 22.488], [-3.633, 6.71, 22.522], [-2.758, 2.608, 22.489]]}, "structure_relaxed_in_r2scan": {"lattice_angstrom": [[2.518, 5.035, 0.0], [-7.553, 2.518, 0.0], [-0.975, -0.063, 38.74]], "species": ["Sc", "Sc", "Sc", "C", "C", "C", "C", "C", "C", "Sc", "Sc", "Sc", "O", "O", "O", "O", "O", "O", "O", "C", "C", "C", "C", "C", "C", "C", "C", "C", "C", "C", "C", "C", "C", "C", "C", "C", "C", "C", "C", "C", "C", "C", "C", "C", "C", "C", "C", "C", "C", "C", "C", "C", "C", "C", "C", "C", "C", "C", "C", "C", "C", "C", "C", "C", "C", "C", "C", "C", "C", "C", "C", "C", "C", "C", "C", "C", "C", "C", "C", "C", "C", "C", "C", "C", "C", "C", "C", "C", "C", "C", "C", "C", "C", "C", "C", "C", "C", "C", "C", "C", "C", "C", "C", "C", "C", "C", "C", "C", "C", "C", "C", "C", "C", "C", "C", "C", "C", "C", "C", "C", "C", "C", "C", "C", "C", "C", "C", "C", "C", "C", "C", "C", "C", "C", "C", "C", "C", "C", "C", "C", "C", "C", "C", "C", "C", "C", "C", "C", "C", "C", "C", "C", "C", "C", "C", "C", "C", "C", "C", "C", "C", "C", "C", "C", "C", "C", "C", "C", "C", "C", "C", "C", "C", "O", "O", "O", "O", "O", "O", "O", "Sc", "Sc", "Sc", "Sc", "Sc", "C", "C", "C", "C", "C", "C", "Co", "Co", "Co", "Sc", "Sc", "Sc", "C", "C", "C", "C", "C", "C", "Sc", "Sc", "Sc", "Sc", "Sc", "Sc", "C", "C", "C", "C", "C", "C", "Co", "Co", "Co", "Sc", "Sc", "Sc", "C", "C", "C", "C", "C", "C", "Sc", "Sc", "Sc"], "cartesian_positions_angstrom": [[-4.018, 4.155, -14.637], [-0.454, 5.445, -14.512], [0.356, 0.95, -14.542], [-1.385, 2.069, -14.058], [-2.863, 5.93, -14.056], [1.608, 4.186, -13.989], [-2.465, 2.84, -13.947], [-5.84, 5.382, -13.925], [-5.248, 2.219, -13.856], [-4.381, 6.209, -12.269], [-1.146, 2.796, -11.901], [-4.127, 2.704, -11.678], [0.047, 4.125, -11.181], [-2.666, 3.948, -11.079], [-2.553, 1.511, -10.988], [-2.691, 6.304, -10.998], [0.154, 1.808, -10.919], [-5.035, 5.119, -10.518], [-4.996, 7.313, -10.504], [0.044, 1.09, -9.846], [0.01, 4.315, -9.84], [-4.991, 3.819, -9.816], [-2.524, 0.912, -9.737], [-2.55, 4.26, -9.734], [-2.562, 5.883, -9.693], [-5.036, 6.24, -9.649], [-1.257, 3.886, -8.972], [-6.26, 3.73, -8.951], [-1.248, 1.213, -8.94], [-1.266, 6.242, -8.897], [-3.783, 3.841, -8.899], [1.237, 3.811, -8.896], [-3.774, 6.233, -8.814], [-1.249, 2.536, -8.11], [-3.764, 2.523, -8.066], [1.213, 2.507, -8.046], [-6.26, 2.504, -8.008], [1.289, 5.038, -7.978], [-1.258, 5.04, -7.951], [-3.808, 5.023, -7.921], [-2.505, 2.52, -7.173], [-0.014, 2.516, -7.155], [-5.018, 2.519, -7.131], [-7.536, 2.516, -7.11], [-5.067, 5.03, -7.104], [0.012, 5.039, -7.1], [-2.519, 5.029, -7.075], [-2.511, 1.268, -6.239], [0.004, 3.772, -6.237], [-0.002, 1.26, -6.237], [-5.043, 3.773, -6.227], [-2.513, 3.764, -6.231], [-2.512, 6.301, -6.222], [-5.04, 6.292, -6.222], [-1.258, 1.263, -5.345], [-3.776, 6.296, -5.337], [-3.776, 3.772, -5.34], [-3.773, 1.268, -5.341], [-6.296, 3.776, -5.34], [-1.253, 3.769, -5.343], [1.259, 3.775, -5.338], [-3.775, 5.036, -4.451], [1.256, 5.036, -4.452], [-6.299, 2.517, -4.449], [-3.776, 2.519, -4.449], [-1.256, 5.036, -4.455], [-1.257, 2.516, -4.451], [-6.294, 5.035, -4.45], [0.0, 0.0, -3.561], [0.0, 2.518, -3.561], [-5.036, 2.518, -3.561], [-5.036, 5.036, -3.561], [0.0, 5.036, -3.561], [-2.518, 2.518, -3.561], [-2.518, 5.036, -3.561], [0.0, 1.259, -2.67], [0.0, 3.777, -2.67], [-5.036, 3.777, -2.67], [-5.036, 6.294, -2.67], [-2.518, 1.259, -2.67], [-2.518, 3.777, -2.67], [-2.518, 6.294, -2.67], [-3.777, 6.294, -1.78], [-6.294, 3.777, -1.78], [-3.777, 1.259, -1.78], [-3.777, 3.777, -1.78], [1.259, 3.777, -1.78], [-1.259, 1.259, -1.78], [-1.259, 3.777, -1.78], [-6.294, 2.518, -0.89], [1.259, 2.518, -0.89], [-3.777, 2.518, -0.89], [-3.777, 5.036, -0.89], [1.259, 5.036, -0.89], [-1.259, 2.518, -0.89], [-1.259, 5.036, -0.89], [-2.518, 5.036, 0.0], [-5.036, 2.518, 0.0], [0.0, 5.036, 0.0], [-2.518, 2.518, 0.0], [-5.036, 5.036, 0.0], [0.0, 0.0, 0.0], [0.0, 2.518, 0.0], [-2.518, 6.294, 0.89], [-5.036, 3.777, 0.89], [-2.518, 1.259, 0.89], [-2.518, 3.777, 0.89], [-5.036, 6.294, 0.89], [0.0, 1.259, 0.89], [0.0, 3.777, 0.89], [-1.259, 3.777, 1.78], [-3.777, 1.259, 1.78], [1.259, 3.777, 1.78], [-1.259, 1.259, 1.78], [-3.777, 3.777, 1.78], [-3.777, 6.294, 1.78], [-6.294, 3.777, 1.78], [-1.259, 5.036, 2.67], [-3.777, 2.518, 2.67], [1.259, 5.036, 2.67], [-1.259, 2.518, 2.67], [-3.777, 5.036, 2.67], [-6.294, 2.518, 2.67], [1.259, 2.518, 2.67], [0.0, 2.518, 3.561], [0.0, 5.036, 3.561], [-5.036, 5.036, 3.561], [0.0, 0.0, 3.561], [-2.518, 2.518, 3.561], [-2.518, 5.036, 3.561], [-5.036, 2.518, 3.561], [-5.04, 3.773, 4.451], [-2.52, 6.3, 4.448], [-5.039, 6.295, 4.449], [-2.521, 1.265, 4.452], [-2.52, 3.769, 4.45], [-0.004, 1.26, 4.452], [-0.003, 3.773, 4.453], [-3.783, 6.3, 5.331], [-1.259, 3.768, 5.344], [-1.261, 1.264, 5.344], [-1.26, 6.3, 5.343], [-3.779, 3.764, 5.337], [-6.302, 3.776, 5.343], [1.256, 3.772, 5.344], [-1.261, 5.038, 6.202], [-3.794, 5.023, 6.188], [1.273, 5.049, 6.222], [-6.286, 2.526, 6.237], [1.24, 2.508, 6.242], [-1.266, 2.507, 6.264], [-3.776, 2.518, 6.267], [-2.545, 5.026, 7.042], [0.016, 5.053, 7.082], [-5.047, 5.018, 7.087], [-7.528, 2.53, 7.123], [-5.04, 2.512, 7.156], [-0.034, 2.525, 7.176], [-2.503, 2.521, 7.19], [-5.023, 6.277, 7.931], [-2.545, 6.235, 7.963], [-0.02, 3.849, 7.999], [-2.515, 3.834, 8.015], [-2.522, 1.219, 8.073], [-5.015, 3.778, 8.059], [0.013, 1.249, 8.111], [1.269, 3.79, 8.764], [-3.8, 6.224, 8.778], [-1.322, 5.898, 8.827], [-3.75, 3.77, 8.877], [-1.267, 4.284, 8.885], [-1.239, 1.079, 9.005], [-6.251, 3.961, 9.022], [1.223, 2.738, 9.607], [-3.81, 5.005, 9.607], [1.348, 4.836, 9.646], [-1.231, 1.792, 10.139], [-1.525, 6.338, 10.173], [-1.298, 4.052, 10.24], [-6.137, 3.381, 10.273], [-2.833, 2.824, 10.705], [-3.548, 6.586, 10.825], [-0.701, 0.958, 12.042], [-1.302, 5.07, 12.037], [-5.201, 4.271, 12.078], [-2.628, 1.898, 12.898], [-2.978, 3.337, 12.901], [-6.31, 2.422, 12.935], [0.47, 4.155, 12.973], [-3.477, 5.99, 12.959], [0.676, 2.74, 12.981], [-6.595, 3.844, 14.431], [-3.223, 4.671, 14.389], [0.167, 5.529, 14.42], [-5.291, 6.365, 14.38], [-4.47, 2.156, 14.326], [-1.142, 3.019, 14.374], [0.689, 2.717, 15.873], [-3.488, 6.067, 15.867], [-2.657, 1.881, 15.872], [-6.291, 2.44, 15.877], [-2.948, 3.286, 15.866], [0.428, 4.131, 15.87], [-0.7, 0.908, 16.653], [-4.896, 4.252, 16.637], [-1.536, 5.106, 16.643], [-3.635, 6.771, 18.111], [-2.799, 2.587, 18.11], [0.559, 3.422, 18.112], [-0.556, 0.197, 18.892], [-4.749, 3.548, 18.892], [-1.392, 4.394, 18.894], [-5.038, 4.963, 18.886], [-1.675, 5.816, 18.893], [-0.848, 1.619, 18.896], [-5.324, 6.354, 20.356], [-4.467, 2.171, 20.373], [-1.108, 3.004, 20.372], [-6.581, 3.827, 20.344], [-3.198, 4.689, 20.349], [0.138, 5.517, 20.357], [-0.549, 0.21, 21.843], [-4.764, 3.564, 21.799], [-1.401, 4.439, 21.911], [-5.062, 4.947, 21.797], [-1.642, 5.844, 21.876], [-0.848, 1.598, 21.828], [0.532, 3.419, 22.586], [-3.676, 6.711, 22.566], [-2.776, 2.62, 22.56]]}}], "notes_on_the_results": {"notes": ["the search could add or remove atoms at the chemical potentials given, as if from a reservoir, and the interface energy includes what that gained; had the two crystals been their only source, with pure elements left over, the same cells would give −3.11 J/m², or less if those elements reacted in turn"]}, "run_times": ["structure search with the learned potential PET-MAD (230 atoms): 1,467 s on 16 vCPUs (AMD EPYC).", "r²SCAN relaxation in our DFT code (230 atoms): 563 s on 16 vCPUs (Intel Xeon).", "r²SCAN single point in our DFT code (230 atoms): 3,210 s on 16 vCPUs (Intel Xeon)."]}